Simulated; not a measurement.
{"step": "Mo(NH2)Cl2* → Mo(NH2)Cl* + Cl*", "face": "β-Mo₂N(001)", "about": "Part of a network of reactions for the thermal atomic layer deposition of Mo2N on itself. The slab was cut from the crystal at rev-vdW-DF2's lattice (a = 4.244, c = 7.987 Å), and is 10.3 Å thick, with its lowest 67% of atoms held and Mo and N outermost. In rev-vdW-DF2 it had the lowest surface energy of 12 endings with the film's own formula, of 8 low-index faces that aren't polar, each in its smallest cell. In rev-vdW-DF2's tests of this slab with Cl, CO and an adatom, a finer k-mesh than the energies' moved an energy of adsorption by up to 0.03 eV (1.3%), a wider cell (where the site was the same) by 0.01 eV (0.4%), and more held layers by 0.01 eV (0.6%), where the percentages are of those energies' mean size. In rev-vdW-DF2 3.5% of the bulk crystal's phonon modes are imaginary, down to 125i cm⁻¹, so it may distort, though this slab didn't. By that functional's static energies this ending would take up more N wherever the film is stable, so a lone fragment here binds to a face that would probably be partly covered. Vibrations are taken on a rigid slab, so by the reduced mass the stretch of a bond to one of its N, other than H's, can be a quarter or more too low. The film is taken to be this form of the crystal, though it may grow in another, or be amorphous.", "method": "Plane-wave PAW DFT in our DFT code. rev-vdW-DF2 made the structures and vibrations, from starts that learned potentials proposed, and r²SCAN+rVV10, optB88-vdW and RPBE are single points on those structures. optB88-vdW is close kin to rev-vdW-DF2, so their agreement shows little, and RPBE has no dispersion, so it binds large fragments too weakly. A star marks what is adsorbed. Each fragment is alone in its cell on a clean face, where a film that grows is crowded and rough. Energies are electronic, with no zero-point energy unless they say so. The slab is Mo72N36, with its lowest 72 atoms held, in a cell of 1.08 nm² by 27.5 Å, with a dipole correction. Its k-mesh is 2×2 shifted for structures and 3×3 shifted for energies, which are extrapolated from a Gaussian smearing of 0.2 eV. Each energy had a search for lower electronic states. rev-vdW-DF2's also tested for a magnet, and the other methods have spin only where it found one. Wavenumbers are with the slab held still, so by the reduced mass the stretch of a bond to one of its atoms is too low, by up to about half where that atom is much the lighter. Reactants and products are each at their lowest found, and apart, from runs that aren't among those timed here. Atoms count as bonded within 1.22 times the sum of their covalent radii plus 0.1 Å, and hollows of different stacking aren't told apart.", "search": "The learned potential PET-MAD began 18 scans and 40 guesses with the bonds half made, and refined the lowest, which it also tried at 24 other places. Another learned potential climbed from 32 copies of the lowest tops. DFT tried 3 of the lowest paths, and a lower one may exist. Moves between sites and conformers are taken to be faster than the step. One calculator jumped between all these structures, which is the likely cause of any warning on its trajectory's energy.", "known_errors": ["Against 15 barriers of small molecules on Ru, Rh, Ir and NiAl, derived from measurements (three are those of functionals that match molecular beams, one of them RPBE), the mean absolute error was 0.41 eV (46% of the mean size) in rev-vdW-DF2, 0.50 (55%) in r²SCAN+rVV10, 0.35 (39%) in optB88-vdW and 0.16 (18%) in RPBE. On average rev-vdW-DF2 put the 7 from the gas 0.56 eV (77%) too low, the 5 splittings on the surface 0.29 eV (31%) too low and the 3 recombinations 0.28 eV (22%) too high. In rev-vdW-DF2, 29 differences between them of over 0.2 eV (0.87 on average) were 58% off, and 86% had the right sign. So rev-vdW-DF2 missed our pass mark (0.2 eV and 25%, with differences under 50% off and 85% right in sign). RPBE met it. Trends between faces are barely tested. No measured case had a halogen, a precursor or a large ligand, or was on Mo or a silicide.", "In all 26 whole reactions that were checked against tabulated enthalpies (of metal halides, carbonyls and RuO₄), all four methods put the way from the gaseous precursor to the film too far uphill, by a mean 1.6 to 1.9 eV a molecule (47% to 57% of the mean size). Their spread doesn't show this error, and how it's shared among the steps is unknown.", "A random 162 steps were searched again on PET-MAD alone, about three times as hard and from another seed. In rev-vdW-DF2 its top was over 0.1 eV lower (about 14% of a typical barrier) in 24, and that much higher in 11. Only 10 of the lower ones were converged saddles that lead to the products, and those were at most 0.5 eV lower.", "As a test of the program alone, VASP made r²SCAN+rVV10 single points on the same structures for 1099 steps of smaller fragments without spin. Its barriers differed from our DFT code's by a mean 0.004 eV (0.6% of their mean size), and by at most 0.03."], "outcome": "The top is a saddle that was converged on DFT's forces, with a negative curvature along its mode. DFT relaxations from its two sides gave the structures before and after it. Those could stop at 0.05 eV/Å, so either may be a shelf and no true minimum.", "top_above_the_reactants_eV": {"rev-vdW-DF2": 0.04, "r²SCAN+rVV10": 0.04, "optB88-vdW": 0.03, "RPBE": 0.02, "range": "0.02 eV, of values near zero (0.01 eV without RPBE)"}, "reaction_energy_eV": {"rev-vdW-DF2": -0.22, "r²SCAN+rVV10": -0.18, "optB88-vdW": -0.22, "RPBE": -0.2, "range": "0.04 eV, 20% of their mean size (0.04 eV without RPBE)", "signs": "agree"}, "rates": {"about": "By transition-state theory, at kT/h over the highest in free energy of the top and the two sides, with no tunnelling, diffusion or count of equivalent paths. Where two fragments meet, a constant is per site, and is to be multiplied by both coverages. The adsorbate's atoms vibrate harmonically on a rigid slab, with imaginary modes and those under 50 cm⁻¹ raised to that, which understates the entropy of what is loosely bound.", "°C": [200, 300, 400], "forward": {"rev-vdW-DF2_zero_point_change_to_the_top_eV": -0.01, "rev-vdW-DF2_prefactor_over_the_top_at_300_°C_per_s": "3.9e+12", "log10_rate_constant_per_s": {"rev-vdW-DF2": [12.2, 12.3, 12.4], "r²SCAN+rVV10": [12.2, 12.3, 12.4], "optB88-vdW": [12.4, 12.4, 12.5], "RPBE": [12.4, 12.5, 12.5], "range": [0.2, 0.2, 0.1], "range_without_RPBE": [0.2, 0.1, 0.1]}}, "backward": {"rev-vdW-DF2_zero_point_change_to_the_top_eV": 0.0, "rev-vdW-DF2_prefactor_over_the_top_at_300_°C_per_s": "2.5e+12", "log10_rate_constant_per_s": {"rev-vdW-DF2": [9.6, 10.1, 10.4], "r²SCAN+rVV10": [10.0, 10.4, 10.7], "optB88-vdW": [9.7, 10.2, 10.5], "RPBE": [10.0, 10.4, 10.7], "range": [0.4, 0.3, 0.3], "range_without_RPBE": [0.4, 0.3, 0.3]}}}, "in_rev-vdW-DF2": {"apart": {"Mo(NH2)Cl2*": "Mo to 4 Mo; Cl to 1 Mo (×2); N to 1 Mo", "Mo(NH2)Cl*": "Mo to 4 Mo; Cl to 1 Mo; N to 1 Mo", "Cl*": "Cl to 2 Mo"}, "along_the_path": {"before": {"eV_against_the_top_on_the_structures_mesh": -0.05, "parting_Mo1–Cl2_Å": 2.78, "bonded": "Mo to 4 Mo; Cl to 1 Mo (×2); N to 1 Mo"}, "top": {"eV_against_the_top_on_the_structures_mesh": 0.0, "parting_Mo1–Cl2_Å": 3.36, "bonded": "Mo to 4 Mo; Cl to 1 Mo (×2); N to 1 Mo"}, "after": {"eV_against_the_top_on_the_structures_mesh": -0.18, "parting_Mo1–Cl2_Å": 4.06, "bonded": "Mo to 4 Mo; Cl to 2 Mo; Cl to 1 Mo; N to 1 Mo"}}, "at_the_top": {"bonds_to_the_slab_Å": {"Mo1–Mo(s)": [2.29, 2.79, 2.82, 3.06], "Cl2–Mo(s)": [2.45], "Cl3–Mo(s)": [2.51], "N4–Mo(s)": [2.15]}, "own_bonds_Å": {"Mo1–Cl3": 2.4, "Mo1–N4": 2.09, "N4–H5": 1.03, "N4–H6": 1.03}, "bader_charge_e": -1.0, "bader_charges_e": {"Mo1": 0.68, "Cl2": -0.62, "Cl3": -0.59, "N4": -1.19, "H5": 0.35, "H6": 0.37}, "work_function_eV": {"clean": 4.15, "with_it": 4.18}, "d_band_centre_of_the_bonded_atoms_when_clean_eV": -0.3, "largest_move_of_a_slab_atom_Å": 0.33, "wavenumbers_cm-1": "51i 82 90 110 129 184 195 209 240 305 395 525 620 701 726 1474 3319 3404", "structure_Å": "Mo1 0.00 0.00 1.58; Cl2 -2.21 -2.48 2.07; Cl3 -1.74 1.51 2.25; N4 1.24 -1.64 1.93; H5 2.17 -1.48 2.33; H6 0.79 -2.43 2.41; Mo(s) -1.72 -1.77 -0.23; Mo(s) 1.15 1.11 -0.06; Mo(s) -1.78 1.16 -0.23; Mo(s) 1.23 -1.78 -0.22"}}, "doubts": ["Some of these results are doubtful; see the notes after them."], "notes_on_the_results": {"doubts": ["Mo(NH2)Cl* had the program's warning on its electronic state: density in vacuum."]}, "run_times": ["a search for a fragment's poses with the learned potential PET-MAD (114 atoms): 891 s on 16 vCPUs (Intel Xeon).", "a search for a step's saddles with the learned potential PET-MAD (114 atoms): 1,000 s on 16 vCPUs (Intel Xeon).", "rev-vdW-DF2 search for a saddle and its ends in our DFT code, with the learned potential PET-MAD choosing the steps, 2 runs (114 atoms): 746 to 794 s each on 16 vCPUs (AMD EPYC, Intel Xeon).", "rev-vdW-DF2 relaxation of a slab in our DFT code (108 atoms): 56 s on 16 vCPUs (AMD EPYC).", "rev-vdW-DF2 single point on a slab in our DFT code, with a search for lower electronic states, 3 runs (108 to 114 atoms): 31 to 1,487 s each on 16 vCPUs (AMD EPYC, Intel Xeon).", "r²SCAN+rVV10 single point on a slab in our DFT code, with a search for lower electronic states, 2 runs (108 to 114 atoms): 227 to 241 s each on 16 vCPUs (AMD EPYC).", "optB88-vdW single point on a slab in our DFT code, with a search for lower electronic states, 2 runs (108 to 114 atoms): 84 to 95 s each on 16 vCPUs (AMD EPYC, Intel Xeon).", "RPBE single point on a slab in our DFT code, with a search for lower electronic states, 2 runs (108 to 114 atoms): 57 to 122 s each on 16 vCPUs (AMD EPYC, Intel Xeon).", "searches for saddles and their ends with a learned potential, and not DFT (114 atoms): 16 s on one shared H100.", "rev-vdW-DF2 force constants of an adsorbate by finite differences in our DFT code (114 atoms): 895 s on 16 vCPUs (AMD EPYC)."]}